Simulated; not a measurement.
{"formula": "Y2NiGe4", "space_group": "Amm2", "property": "relaxed structure and formation energy", "method": {"name": "r²SCAN", "program": "dft", "known_error": "On alloys and other crystals with few anions or none in our tests, it missed measured formation enthalpies by 0.05 eV per atom and volumes by 1.5% on average. Its competing phases and elements may have used any of our builds. Put on one zero, their energies agreed within 0.13 meV per atom in nine of ten, but about one magnetic run in fifty ended in another state."}, "notes": ["A learned potential took the relaxation's first steps, and DFT finished it. No distortion of lower symmetry was looked for, except any that an order of spins or orbitals brings, so the crystal may be unstable against one.", "The hull is built from a list of measured and predicted phases of these elements, in the same method. Most of those were relaxed by a learned potential and then loosely by DFT, which in a few left the potential's cell as it was.", "In our tests the cohesive energies of 22 transition metals missed by 0.4 eV per atom on average, and a compound carries its elements' errors in proportion.", "The states at the Fermi level are averaged over about 0.1 eV.", "A label such as Y1 counts that element's sites, in the structure's order.", "The formation energy is relative to hcp Y (ferromagnetic in r²SCAN, unlike the real metal; the moments lower that metal by about 40 meV per Y atom), ferromagnetic fcc Ni and diamond Ge.", "Our list of phases has no other structure of this formula, so none was compared."], "structure": {"cell": {"a": 4.022, "b": 4.078, "c": 16.454}, "sites": [["Y", "2a", 0, 0, 0], ["Y", "2b", 0.5, 0, 0.2135], ["Ni", "2a", 0, 0, 0.7939], ["Ge", "2a", 0, 0, 0.366], ["Ge", "2a", 0, 0, 0.6537], ["Ge", "2b", 0.5, 0, 0.56], ["Ge", "2b", 0.5, 0, 0.8649]], "relaxed_in": "r²SCAN", "before_relaxation": {"source": "a guess, made by putting other elements into another crystal's structure, and relaxing or resizing it with learned potentials", "space_group": "Amm2", "cell": {"a": 4.019, "b": 4.093, "c": 16.292}, "sites": [["Y", "2a", 0, 0, 0], ["Y", "2b", 0.5, 0, 0.2119], ["Ni", "2a", 0, 0, 0.7943], ["Ge", "2a", 0, 0, 0.365], ["Ge", "2a", 0, 0, 0.6532], ["Ge", "2b", 0.5, 0, 0.5577], ["Ge", "2b", 0.5, 0, 0.8645]]}}, "values": {"formation_energy_eV_per_atom": -0.726, "energy_above_hull_meV_per_atom": 0, "cohesive_energy_eV_per_atom": 4.78, "band_gap_eV": 0.0, "states_at_fermi_level_per_eV_per_atom": 0.32, "unenhanced_sommerfeld_coefficient_mJ_per_K2_per_mol_of_atoms": 0.75, "density_g_per_cm3": 6.49, "volume_Å3_per_atom": 19.28, "magnetic_order": "none", "dimensions_of_bonding": 3, "is_polar": true, "nearest_neighbours_Å": {"Ni–Ge": 2.31, "Ge–Ge": 2.53, "Y–Ge": 3.0}, "neighbours": {"Y1": "10 Ge (4 at 3.00, 4 at 3.03 and 2 at 3.25 Å)", "Y2": "10 Ge (4 at 3.03, 4 at 3.22 and 2 at 3.25 Å) and 4 Ni at 3.15 Å", "Ni": "5 Ge (1 at 2.31, 2 at 2.33 and 2 at 2.36 Å) and 4 Y at 3.15 Å", "Ge1 and Ge4": "2 Ni at 2.33 to 2.36 Å (120° apart), 4 Ge at 2.86 Å and 4 Y at 3.00 to 3.22 Å", "Ge2": "1 Ni at 2.31 Å, 2 Ge at 2.53 Å and 6 Y (4 at 3.03 and 2 at 3.25 Å)", "Ge3": "2 Ge at 2.53 Å (105° apart) and 6 Y (4 at 3.03 and 2 at 3.25 Å)"}, "lowest_mixture_of_other_formulas": [{"formula": "Y2Ge3", "space_group": "Fmmm", "share_of_atoms": 0.357, "formation_energy_eV_per_atom": -0.826, "structure_is_from": "our own calculations"}, {"formula": "YNiGe3", "space_group": "Cmmm", "share_of_atoms": 0.357, "formation_energy_eV_per_atom": -0.607, "structure_is_from": "the Materials Project"}, {"formula": "YNiGe2", "space_group": "Cmcm", "share_of_atoms": 0.286, "formation_energy_eV_per_atom": -0.745, "structure_is_from": "the Materials Project"}], "energy_above_that_mixture_meV_per_atom": -2}, "notes_on_the_results": {"notes": ["The relaxed crystal is itself among the listed phases, one built by analogy with a form of Tb₂NiGe₄.", "No lower state came from starting with parallel or opposed spins."]}, "run_times": {"relaxation_and_ground_state": ["The learned potential PET-OMat, first guess at the structure, which DFT may not use (7 atoms): 8 s on 4 vCPUs (Intel Xeon).", "r²SCAN single point, 7 runs (7 atoms): from 14 s (64 k-points, spin-polarised) to 25 s (280 k-points, spin-polarised, light settings) on 4 vCPUs (AMD EPYC), summing to 2.4 min.", "r²SCAN single point, 4 runs (14 atoms, spin-polarised, light settings): from 15 s (140 k-points) to 20 s (144 k-points) on 16 vCPUs (AMD EPYC), summing to 71 s.", "r²SCAN relaxation (7 atoms, 270 k-points, 7 steps): 31 s on 4 vCPUs (AMD EPYC).", "r²SCAN relaxation (7 atoms, 630 k-points, 4 steps): 15 s on 16 vCPUs (AMD EPYC).", "r²SCAN single point with band energies (7 atoms, 320 k-points, bands at 274 k-points): 11 s on 16 vCPUs (AMD EPYC).", "Together these used 38 vCPU-minutes."]}}